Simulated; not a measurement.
{"series": "Guests making the same hops into vacancies of amorphous W₅₀Si₂₀N₃₀, in which only the guest changes", "guest": "W", "host": "amorphous W₅₀Si₂₀N₃₀", "what": "One W atom on a site of W, hopping into a vacancy of that site's element beside it. A real glass needn't diffuse by vacancies, which can close up, above all when it's warm.", "method": "Plane-wave PAW DFT in our DFT code, in neutral cells at the host's own lattice, with a Gaussian smearing of 0.1 eV and no vibrational terms. r²SCAN relaxed the atoms to about 0.025 eV/Å, and ran climbing-image elastic bands to 0.06, at the one k-point (¼, ¼, ¼) and without the program's default test that a top has only one unstable direction. Its energies are single points with a search for lower electronic states, on a shifted 2×2×2 mesh, with a smooth cutoff centred on 510 eV, and are extrapolated to no smearing. PBEsol and RPBE have the same structures, scaled to the host's volume in that functional, with no relaxation or search of their own, so a very low barrier can come out negative. They start from r²SCAN's state, or for a foreign guest from V to Ni afresh, with a moment on it.", "search": "The learned potential PET-MAD-S 1.6 tried 24 random vacancies, each with up to three of its nearest like atoms. 24 stayed open at both ends of a hop with a barrier, and each took its easiest such hop. r²SCAN ran 12 of them for the host's own atom, and these are among those that it confirmed. So they aren't a fair sample of all its sites, and probably favour that atom over a guest. A guest starts from that atom's band. The potential also relaxed three bowed paths for it, and r²SCAN ran the lowest that went another way, if that was about as low. Other neighbours' hops, and the vacancy's way back round the guest, weren't tried.", "definitions": "The substitution energy is that of exchanging a host atom for the guest, with both elements as reservoirs. It and the binding count from any lower state to which the host relaxed once its atom was put back (host_settled_by_eV). A vacancy's formation energy is against its own element too. The binding is positive where the guest makes the vacancy cheaper to form. The barrier is the path's top over its start. The activation over the host's own atom is the guest's barrier, less that atom's on the same hop and less the binding. An element's reference is its crystal, relaxed in each functional: body-centred cubic W. A rate is (kT/h) exp(−barrier/kT), with that prefactor assumed, for a guest that is already at the start. It ignores the hop back, and so is no rate of diffusion. Neighbours lie within 0.45 Å of the sum of the two covalent radii. Charges and volumes are Bader's, and are null where the program warned of unstable basins at or beside the guest, and for Be, whose charges proved erratic. Moments are Hirshfeld's, and in a host that is otherwise no magnet a small one on the cell alone may be an artefact. atoms_near lists those within 3.6 Å of the guest, by their x, y and z from it in Å. band is at the one k-point, and gives each image's distance of the guest from its start in Å, and its energy in eV. Of the other bands, an unfinished one was usually stopped as too high, so its top is no saddle, and one to no well ends under 0.05 eV below its top. band's_warnings are the program's own codes. estimated_change_at_a_relaxed_volume_eV comes from the pressures and the bulk modulus, and isn't included in any value.", "lab_check": "This sort of host hasn't been checked. In metallic glasses, changes between guests in the main method's mean activation over the host's own atom missed those in measured activation energies of diffusion by 105% of their size.", "known_errors": "Sites differ, and one guest's barriers in one host scatter by a median 60% of their mean. A missed path leaves a barrier too high. Twice as many bowed paths from another seed moved 48 barriers by a mean of 0.000 eV (0.0% of their mean size). Going from the one k-point to the mesh moved 1309 barriers of voids and vacancies by a mean of 0.05 eV (5% of their mean size), and a 3×3×3 mesh then moved 16 voids' barriers by a mean of 0.02 eV (1% of their mean size). VASP's r²SCAN, on the same structures, differed from 23 barriers by a mean of 0.005 eV (0.5% of their mean size). The test of a top's order left 13 voids' barriers unchanged, 12 of them in metallic glasses. Three more, in trial cells of nitrides, gave no comparison, as the repeat found a lower start. No larger cell was tried.", "note": "These cells have only 0.4 to 0.9 N beside each Si, against 2.2 to 3.2 in our W–Si–N glasses with more N. So fast a quench may leave too few Si–N bonds, and the effect on these values is untested.", "the_host": {"cells": "3 periodic cells with no surface, chosen from four or five for a low energy and no strong Bragg peak, though so small a cell can be partly ordered or demixed. Learned potentials quenched them from the melt (NEP89, under 1 GPa, at about 8 and 30 K/ps; PET-MAD-S 1.6 at about 200 K/ps), with springs to keep hot anions from pairing. The learned PET-MAD-S 1.6 annealed each briefly and kept whichever of 340 or more local disturbances, swaps of unlike atoms among them, lowered it, and r²SCAN relaxed it to about zero stress. Such a glass can still settle further, and a deposited film can be more porous, less pure or crystalline.", "atoms_in_a_cell": {"N": 33, "Si": 22, "W": 55}, "in_r²SCAN_without_spin": {"density_g_cm3": 13.04, "one_cell's_rough_bulk_modulus_GPa": 250, "states_at_the_Fermi_level_per_eV_and_atom": 0.35, "mean_Bader_charges_e": {"N": -1.6, "Si": 0.22, "W": 0.87}}}, "over_the_hops": {"on_W_sites": {"barrier_eV": {"count": 4, "mean": {"r²SCAN": 1.21, "PBEsol": 1.26, "RPBE": 1.14}, "r²SCAN's_range": [0.49, 2.16], "r²SCAN's_standard_error": 0.4, "methods'_agreement_beyond_0.05_eV": {"on_each_member's_sign": {"agree": 4, "disagree": 0}, "on_each_pair's_order": {"agree": 6, "disagree": 0}}}}}, "hops": [{"hop": 1, "cell": 1, "between_sites_of": "W", "barrier_eV": {"r²SCAN": 0.62, "PBEsol": 0.72, "RPBE": 0.6}, "end_over_start_eV": {"r²SCAN": -0.34, "PBEsol": -0.27, "RPBE": -0.29}, "vacancy's_formation_energy_with_no_guest_eV": {"r²SCAN": 0.87, "PBEsol": 1.11, "RPBE": 0.58}, "log10_of_the_hop's_rate_per_s": {"100 °C": {"r²SCAN": 4.5, "PBEsol": 3.2, "RPBE": 4.8, "spread": 1.6}, "400 °C": {"r²SCAN": 8.5, "PBEsol": 7.7, "RPBE": 8.7, "spread": 1.0}}, "in_r²SCAN": {"at_the_start": {"neighbours": {"N": {"count": 4, "shortest_Å": 2.05, "mean_Å": 2.19}, "Si": {"count": 2, "shortest_Å": 2.55, "mean_Å": 2.75}, "W": {"count": 7, "shortest_Å": 2.76, "mean_Å": 3.26}}, "charge_e": 1.25, "volume_Å³": 15.8, "moment_μB": 0.0, "atoms_near": "N -1.81 -0.32 -0.92; N 0.96 -1.42 1.31; N -0.10 1.67 -1.46; N 2.28 0.19 -0.35; Si 0.95 -1.40 -1.91; W -2.00 1.80 -0.62; W 1.92 2.20 -0.15; Si 2.51 -1.46 0.49; W -1.38 -2.41 -1.12; W -2.99 -0.75 0.72; Si 0.28 0.97 -3.06; N -1.03 1.71 2.70; N 2.21 -2.33 -1.05; N -0.53 -3.39 0.49; N 0.51 3.46 0.30"}, "at_the_top": {"neighbours": {"N": {"count": 5, "shortest_Å": 2.08, "mean_Å": 2.31}, "Si": {"count": 1, "shortest_Å": 2.96, "mean_Å": 2.96}, "W": {"count": 7, "shortest_Å": 2.66, "mean_Å": 3.19}}, "charge_e": 1.32, "volume_Å³": 15.2, "moment_μB": 0.0, "atoms_near": "N 0.75 -1.76 0.81; N -0.31 1.14 -1.81; N 2.02 -0.13 -0.86; N -2.00 -0.77 -1.11; W 1.73 1.90 -0.70; N -1.24 1.23 2.08; W -2.22 1.31 -1.10; W 0.87 1.57 2.27; Si 2.31 -1.85 0.00; N 0.30 3.13 -0.23; Si 0.89 -1.72 -2.53; W 1.14 -1.27 2.79; W -1.19 2.98 1.08; Si 0.06 0.57 -3.46"}, "moving_most_across_the_top": "the guest", "at_the_end": {"neighbours": {"N": {"count": 4, "shortest_Å": 1.97, "mean_Å": 2.21}, "W": {"count": 7, "shortest_Å": 2.65, "mean_Å": 3.05}}, "charge_e": 1.28, "volume_Å³": 16.1, "moment_μB": 0.0}, "jump_Å": 1.89, "neighbours_left_behind": 7, "other_atoms_that_moved_over_1_Å": [], "band": [[0.0, 0.0], [0.2, 0.18], [0.7, 0.69], [1.0, 0.14], [1.1, -0.06], [1.3, 0.04], [1.5, -0.3], [1.9, -0.2]], "band's_warnings": ["neb_end_point"], "moved_with_spin": false, "rise_in_the_cell's_pressure_from_start_to_top_GPa": 0.33, "estimated_change_at_a_relaxed_volume_eV": {"barrier": 0.0}}}, {"hop": 2, "cell": 2, "between_sites_of": "W", "barrier_eV": {"r²SCAN": 2.16, "PBEsol": 1.92, "RPBE": 2.09}, "end_over_start_eV": {"r²SCAN": 1.29, "PBEsol": 1.04, "RPBE": 1.21}, "vacancy's_formation_energy_with_no_guest_eV": {"r²SCAN": 1.07, "PBEsol": 1.34, "RPBE": 0.92}, "log10_of_the_hop's_rate_per_s": {"100 °C": {"r²SCAN": -16.3, "PBEsol": -13.0, "RPBE": -15.3, "spread": 3.3}, "400 °C": {"r²SCAN": -3.0, "PBEsol": -1.2, "RPBE": -2.5, "spread": 1.8}}, "in_r²SCAN": {"at_the_start": {"neighbours": {"N": {"count": 1, "shortest_Å": 1.97, "mean_Å": 1.97}, "Si": {"count": 4, "shortest_Å": 2.6, "mean_Å": 2.76}, "W": {"count": 8, "shortest_Å": 2.62, "mean_Å": 3.03}}, "charge_e": 0.59, "volume_Å³": 15.9, "moment_μB": 0.0}, "at_the_top": {"neighbours": {"N": {"count": 2, "shortest_Å": 2.12, "mean_Å": 2.17}, "Si": {"count": 4, "shortest_Å": 2.65, "mean_Å": 2.86}, "W": {"count": 7, "shortest_Å": 2.59, "mean_Å": 3.15}}, "charge_e": 0.88, "volume_Å³": 16.2, "moment_μB": 0.4, "cell's_moment_μB": 0.5, "moment's_size_in_each_method_μB": {"r²SCAN": 0.4, "PBEsol": 0.0, "RPBE": 0.0}}, "moving_most_across_the_top": "the guest", "at_the_end": {"neighbours": {"N": {"count": 3, "shortest_Å": 2.05, "mean_Å": 2.1}, "Si": {"count": 2, "shortest_Å": 2.62, "mean_Å": 2.68}, "W": {"count": 10, "shortest_Å": 2.86, "mean_Å": 3.16}}, "charge_e": 1.16, "volume_Å³": 14.4, "moment_μB": 0.0}, "jump_Å": 2.84, "neighbours_left_behind": 9, "other_atoms_that_moved_over_1_Å": [], "band": [[0.0, 0.0], [0.1, 0.09], [0.3, 0.46], [0.8, 1.38], [1.3, 2.05], [1.6, 2.0], [2.0, 2.18], [2.4, 2.05], [2.8, 1.77], [2.8, 1.29]], "moved_with_spin": false, "rise_in_the_cell's_pressure_from_start_to_top_GPa": -1.14, "estimated_change_at_a_relaxed_volume_eV": {"barrier": -0.05}}}, {"hop": 3, "cell": 2, "between_sites_of": "W", "barrier_eV": {"r²SCAN": 0.49, "PBEsol": 0.6, "RPBE": 0.44}, "end_over_start_eV": {"r²SCAN": -0.24, "PBEsol": -0.07, "RPBE": -0.36}, "log10_of_the_hop's_rate_per_s": {"100 °C": {"r²SCAN": 6.3, "PBEsol": 4.8, "RPBE": 6.9, "spread": 2.1}, "400 °C": {"r²SCAN": 9.5, "PBEsol": 8.7, "RPBE": 9.8, "spread": 1.1}}, "in_r²SCAN": {"at_the_start": {"neighbours": {"N": {"count": 4, "shortest_Å": 1.85, "mean_Å": 2.03}, "W": {"count": 7, "shortest_Å": 2.72, "mean_Å": 3.08}}, "charge_e": 1.68, "volume_Å³": 13.9, "moment_μB": 0.0, "atoms_near": "N 1.70 -0.72 0.06; N -0.94 -1.71 -0.24; N -0.93 1.78 0.26; N 0.16 0.57 -2.22; W -1.06 1.15 2.23; W 0.93 -2.68 0.13; W -0.98 -1.16 -2.40; W -1.34 -1.89 1.83; N 0.88 -2.26 -1.92; W 1.68 1.91 -2.22; W -2.92 1.72 0.05; W 0.21 3.38 0.68; Si -3.42 -0.53 0.68"}, "at_the_top": {"neighbours": {"N": {"count": 3, "shortest_Å": 1.91, "mean_Å": 2.12}, "Si": {"count": 1, "shortest_Å": 2.66, "mean_Å": 2.66}, "W": {"count": 6, "shortest_Å": 2.69, "mean_Å": 3.03}}, "charge_e": 1.21, "volume_Å³": 16.2, "moment_μB": 0.0, "atoms_near": "N 1.17 -1.15 -0.98; N -1.57 1.10 -0.66; N -1.34 -1.70 -1.11; Si 1.12 2.04 1.28; W -2.22 0.77 1.31; W -0.04 -0.93 2.72; W -0.58 2.89 -0.35; W 0.31 -2.92 -0.91; W -1.99 -2.21 0.80; N -0.39 0.25 -3.46; N 3.02 -1.63 0.65; W 3.15 -0.89 -1.21"}, "moving_most_across_the_top": "Si, 2.7 Å from the guest", "at_the_end": {"neighbours": {"N": {"count": 2, "shortest_Å": 2.01, "mean_Å": 2.07}, "Si": {"count": 2, "shortest_Å": 2.79, "mean_Å": 2.88}, "W": {"count": 8, "shortest_Å": 2.64, "mean_Å": 2.99}}, "charge_e": 0.75, "volume_Å³": 16.8, "moment_μB": 0.0}, "jump_Å": 2.61, "neighbours_left_behind": 7, "other_atoms_that_moved_over_1_Å": [], "band": [[0.0, 0.0], [0.0, 0.0], [0.5, 0.26], [1.0, 0.09], [1.3], [1.8, -0.17], [2.0, -0.43], [2.2, -0.39], [2.4, 0.15], [2.6, -0.35]], "band's_warnings": ["neb_end_point"], "moved_with_spin": false, "rise_in_the_cell's_pressure_from_start_to_top_GPa": -0.52, "estimated_change_at_a_relaxed_volume_eV": {"barrier": -0.01}}}, {"hop": 4, "cell": 3, "between_sites_of": "W", "barrier_eV": {"r²SCAN": 1.58, "PBEsol": 1.82, "RPBE": 1.44}, "end_over_start_eV": {"r²SCAN": -0.48, "PBEsol": -0.29, "RPBE": -0.46}, "vacancy's_formation_energy_with_no_guest_eV": {"PBEsol": 1.72, "RPBE": 1.43}, "log10_of_the_hop's_rate_per_s": {"100 °C": {"r²SCAN": -8.5, "PBEsol": -11.7, "RPBE": -6.6, "spread": 5.1}, "400 °C": {"r²SCAN": 1.3, "PBEsol": -0.5, "RPBE": 2.4, "spread": 2.9}}, "in_r²SCAN": {"at_the_start": {"neighbours": {"N": {"count": 2, "shortest_Å": 2.03, "mean_Å": 2.16}, "Si": {"count": 3, "shortest_Å": 2.49, "mean_Å": 2.54}, "W": {"count": 7, "shortest_Å": 2.84, "mean_Å": 2.97}}, "charge_e": 0.76, "volume_Å³": 14.8, "moment_μB": 0.0}, "at_the_top": {"neighbours": {"Si": {"count": 2, "shortest_Å": 2.47, "mean_Å": 2.51}, "W": {"count": 7, "shortest_Å": 2.57, "mean_Å": 2.97}}, "charge_e": 0.18, "volume_Å³": 19.1, "moment_μB": 0.0, "atoms_near": "Si -2.15 -1.03 0.64; Si 0.47 0.96 -2.32; W 2.12 1.41 0.38; W 1.95 -1.72 -0.34; W -0.21 2.65 -0.14; N 0.43 -1.19 2.73; W -2.78 1.17 -0.37; W -0.11 -2.75 1.41; W 2.22 -0.69 2.07; N -1.71 2.62 -1.49; N 0.75 -3.35 -0.65"}, "moving_most_across_the_top": "the guest", "at_the_end": {"neighbours": {"N": {"count": 1, "shortest_Å": 2.1, "mean_Å": 2.1}, "Si": {"count": 2, "shortest_Å": 2.37, "mean_Å": 2.55}, "W": {"count": 9, "shortest_Å": 2.71, "mean_Å": 2.97}}, "charge_e": 0.41, "volume_Å³": 16.3, "moment_μB": 0.0}, "jump_Å": 2.96, "neighbours_left_behind": 7, "other_atoms_that_moved_over_1_Å": [], "band": [[0.0, 0.0], [0.2, 0.08], [0.5, 0.3], [0.7, 0.52], [1.2, 1.33], [1.6], [1.9], [2.2, 1.62], [2.6, 0.88], [2.9, -0.19], [3.0, -0.4]], "moved_with_spin": false, "rise_in_the_cell's_pressure_from_start_to_top_GPa": 1.5, "estimated_change_at_a_relaxed_volume_eV": {"barrier": 0.0}}}], "run_times": ["r²SCAN relaxations and elastic bands in our DFT code, for a hop into a vacancy, 4 runs (109 atoms): 31 to 70 s each on one H200.", "searches for lower electronic states, and single points in r²SCAN, PBEsol and RPBE, in our DFT code, 4 runs (109 atoms): 2,200 to 2,543 s each on 16 vCPUs (AMD EPYC).", "r²SCAN relaxation of an element's crystal in our DFT code (1 atoms): 9 s on 8 vCPUs (AMD EPYC).", "PBEsol relaxation of an element's crystal in our DFT code (1 atoms): 7 s on 8 vCPUs (AMD EPYC).", "RPBE relaxation of an element's crystal in our DFT code (1 atoms): 8 s on 8 vCPUs (AMD EPYC).", "searches for lower electronic states, and single points in r²SCAN, PBEsol and RPBE, in our DFT code, 3 runs (110 atoms): 29 to 40 s each on one H200."]}